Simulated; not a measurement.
{"formula": "NbCuSn", "space_group": "Pnma", "property": "optical response and colour of a metal", "method": {"name": "r²SCAN", "program": "dft", "known_error": "In our tests on 21 metals, its reflectance near 633 nm missed the measured one by 4 percentage points in the median, but by 19 to 28 in copper, TiN and AuAl₂, and in an earlier test by 38 in VN."}, "notes": ["The spectrum is that of independent particles, without local fields or spin–orbit coupling. The free electrons' damping isn't calculated, but taken as 0.1 eV. The transitions between bands are smeared by 0.1 eV, and their lifetimes, which would smooth peaks and dips, are left out.", "A reflectance is a flat surface's at normal incidence, and the colour is that of its mirror reflection in daylight. They and ε are means over polarisations. The film is free-standing and has that mean ε, and the sunlight is AM1.5G. The sphere is far smaller than the wavelength, and a value for a range is a mean over photon energy.", "r²SCAN puts the filled d bands of Cu too high, so any transitions from them begin too low, in a true metal by some tenths of an eV.", "The lowest plasmon is taken as the first energy at which ε₁ rises through zero with an ε₂ under 2, or under 5 if that zero is sharp. The strongest peak of energy loss can lie far higher. Over 8 eV ε₁ often grazes zero, so the plasmon can be many eV wide, and another zero could have counted. Its energy hasn't been tested against measurement."], "values": {"unscreened_plasma_energy_of_free_electrons_eV": 2.02, "least_unscreened_plasma_energy_over_polarisations_eV": 1.91, "polarisation_of_plasmon_and_onset": "along a", "lowest_plasmon_eV": 16.3, "interband_onset_eV": null, "reflectance_percent": {"450 nm": 47, "550 nm": 51, "633 nm": 51, "650 nm": 52}, "permittivity_at_633_nm": {"ε1": 5.0, "ε2": 21}, "interband_ε2": {"0.5 eV": 70, "0.75 eV": 45, "1 eV": 31, "1.25 eV": 26, "1.5 eV": 25, "2 eV": 21, "3 eV": 15, "5 eV": 13}, "colour_CIELAB": {"L*": 76, "a*": 0, "b*": 3, "C*": 3}, "sunlight_absorbed_by_an_opaque_piece_percent": 46, "daylight_through_a_10_nm_film_percent": 23, "width_of_hyperbolic_range_eV": 0.0, "absorption_of_a_small_sphere_in_water_um2_per_um3": {"400 to 700 nm": 13, "700 to 1350 nm": 4.7}, "mean_interband_ε2_from_800_to_2500_nm": 36}, "structure": {"cell": {"a": 6.638, "b": 3.915, "c": 7.89}, "sites": [["Nb", "4c", 0.0039, 0.25, 0.1641], ["Cu", "4c", 0.2887, 0.25, 0.8914], ["Sn", "4c", 0.1805, 0.25, 0.5896]], "relaxed_in": "r²SCAN", "starting_structure": "a calculated one from the Alexandria database"}, "ground_state": {"method": "r²SCAN", "program": "dft", "energy_above_hull_meV_per_atom": 60, "magnetic_order": "none"}, "notes_on_the_results": {"notes": ["The free electrons' plasma energy is 2.02 eV (2.2 along a, 1.9 along b and 1.9 along c). The plasmon is given for light polarised along a, where the crystal conducts best. That polarisation's ε₁ first rises through zero at 0.20 eV, but with an ε₂ of 164 that is too damped to count as a plasmon. The lowest zero that is sharp, or has little loss, is the plasmon at 16.30 eV.", "For light polarised along a, the ε₂ of the transitions between bands is already over 1 at 0.3 eV, the lowest energy that is looked at, so no onset is given. A clear window, in which it stays under 1 just above the plasmon, is looked for only where the plasmon lies under 5 eV.", "At 633 nm, depending on the polarisation, it reflects 48% along a, 49% along b and 56% along c, a contrast of 8 points.", "The absorption of a small sphere of it in water has no strong, clear peak between 0.5 and 5 eV, but rises to 40 μm² per μm³ by 5 eV. The sphere's plasmon needs ε₁ near −3.5 and a small ε₂.", "From 4.19 eV to 5.37 eV, ε₁ is negative for one polarisation and positive for another, and that is the widest of several such stretches. But to count as hyperbolic it has to be larger in size than ε₂ in both, and no such range is 0.05 eV wide. Within that stretch it comes nearest at 4.48 eV, where ε is 2.6 + 14i along a, −2.3 + 12i along b and 2.0 + 15i along c."]}, "run_times": {"this_property": ["r²SCAN single point with independent-particle optics (12 atoms, 320 k-points, 160-point k-mesh for the optics, 174 bands, k·p interpolation between the k-points): 3.7 min on 4 vCPUs (Intel Xeon)."]}}